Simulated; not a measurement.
{"formula": "Ba2P2TeO9", "space_group": "P-1", "property": "effective masses", "method": {"name": "r²SCAN without spin–orbit coupling or phonons, as the bare bands' conductivity masses, averaged over each edge's carriers at 300 K", "program": "The DFT code and BoltzTraP2 26.3.1", "known_error": "We have no test on bands as narrow as its holes', whose masses depend strongly on the functional, and whose real carriers often hop as small polarons, while in our tests the electrons' masses of 12 semiconductors were 8% off HSE06's."}, "notes": ["A carrier's mass is the harmonic mean over directions.", "The distance to the next band is the least at one k-point, among the states within 0.1 eV of the edge.", "Spin–orbit coupling on its heavy atoms can change the masses markedly.", "Values are capped at 50 mₑ. A heavier mass is only rough, and the interpolation's noise can make it far too light.", "Coordinates of k are in the reciprocal axes of the conventional cell.", "The remaining notes are on the crystal's structure and ground state.", "The gap in r²SCAN is typically 20 to 30% too narrow, by our tests."], "values": {"electron_mass_mₑ": 1.8, "electron_masses_by_direction_mₑ": {"along [1−10]": 0.95, "at 4° from [110]": 1.7, "normal to the ab plane": "over 50"}, "electron_density_of_states_mass_mₑ": 2.7, "effective_density_of_conduction_states_at_300_K_per_cm3": 1.1e+20, "conduction_bottom_at": "zone-boundary point k = (0.5, 0.5, 0)", "distance_to_the_next_conduction_band_eV": 0.83, "hole_mass_mₑ": 4.8, "hole_masses_by_direction_mₑ": {"at 18° from [1−10]": 2.6, "at 10° from [10−1]": 5.7, "at 11° from [111]": 16}, "hole_density_of_states_mass_mₑ": 6.2, "effective_density_of_valence_states_at_300_K_per_cm3": 3.9e+20, "valence_top_at": "near k = (0.4, 0.45, 0.41)", "distance_to_the_next_valence_band_eV": 0.08}, "structure": {"cell": {"a": 6.955, "b": 7.407, "c": 8.934, "alpha": 76.84, "beta": 80.1, "gamma": 75.66}, "sites": [["Ba", "2i", 0.1027, 0.3834, 0.2434], ["Ba", "2i", 0.3673, 0.8052, 0.4173], ["P", "2i", 0.1381, 0.1213, 0.6463], ["P", "2i", 0.3775, 0.5193, 0.8172], ["Te", "2i", 0.3525, 0.8883, 0.9555], ["O", "2i", 0.0366, 0.7083, 0.3494], ["O", "2i", 0.0687, 0.9352, 0.6745], ["O", "2i", 0.199, 0.5261, 0.94], ["O", "2i", 0.2767, 0.1104, 0.7763], ["O", "2i", 0.2799, 0.149, 0.4942], ["O", "2i", 0.3302, 0.5211, 0.6568], ["O", "2i", 0.3792, 0.0726, 0.0998], ["O", "2i", 0.4476, 0.6544, 0.1439], ["O", "2i", 0.4688, 0.6999, 0.8051]], "relaxed_in": "r²SCAN", "starting_structure": "a calculated one from the Materials Project"}, "ground_state": {"method": "r²SCAN", "program": "dft", "energy_above_hull_meV_per_atom": 0, "magnetic_order": "none"}, "notes_on_the_results": {"notes": ["Electrons, whose edge lies at the zone-boundary point k = (0.5, 0.5, 0): 0.95 mₑ along [1−10], 1.70 at 4° from [110] and 56 normal to the ab plane, with a harmonic mean of 1.81. Their density-of-states mass, with all bands and valleys, is 2.65 mₑ. At the edge's own wavevector, the next band lies 0.93 eV higher. Among the states within 0.1 eV of the edge, that vertical distance falls to about 0.83 eV."]}, "run_times": {"this_property": ["r²SCAN single point with band energies, 6 runs (28 atoms, 24 k-points): from 7 s (bands at 1 k-point) to 37 s (bands at 320 k-points) on 16 vCPUs (AMD EPYC), summing to 2.5 min.", "BoltzTraP2, band interpolation and Boltzmann transport (28 atoms, 6 bands, 585 irreducible k-points): 5 s on 4 vCPUs (AMD EPYC).", "Together these used 40 vCPU-minutes."]}}